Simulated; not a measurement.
{"formula": "Ba3InS4Cl", "space_group": "I4/mcm", "property": "relaxed structure and ground state", "method": {"name": "rev-vdW-DF2", "program": "VASP 6.6.1", "in_general": "The crystal is relaxed with density functional theory in VASP, a plane-wave PAW code, using rev-vdW-DF2, a nonlocal van der Waals functional, with spin. DFT starts from a learned potential's guess (PET-MAD or PET-OMat) where that lies near the starting structure, and from the starting structure too where the guess goes far. A few collinear magnetic orders are tried wherever a moment survives, and the relaxation keeps the starting symmetry unless such an order lowers it. All this is at 0 K, for perfectly ordered crystals, without zero-point energy, spin–orbit coupling or a Hubbard U. VASP gives the energies, forces and stresses, and our own optimiser moves the atoms and the cell, with the stress corrected for the finite cutoff."}, "values": {"volume_Å3_per_atom": 27.78, "density_g_per_cm3": 4.59, "formation_energy_eV_per_atom": -1.932, "band_gap_eV": 2.75, "least_direct_gap_eV": 2.87, "magnetic_order": "none"}, "structure": {"cell": {"a": 8.324, "c": 14.436}, "sites": [["Ba", "4a", 0, 0, 0.25], ["Ba", "8h", 0.1529, 0.6529, 0], ["In", "4b", 0, 0.5, 0.25], ["S", "16l", 0.1607, 0.6607, 0.358], ["Cl", "4c", 0, 0, 0]], "relaxed_in": "rev-vdW-DF2", "starting_structure": "a measured one from the Crystallography Open Database", "before_relaxation": {"space_group": "I4/mcm", "cell": {"a": 8.361, "c": 14.381}, "sites": [["Ba", "4a", 0, 0, 0.25], ["Ba", "8h", 0.1543, 0.6543, 0], ["In", "4b", 0, 0.5, 0.25], ["S", "16l", 0.1579, 0.6579, 0.3578], ["Cl", "4c", 0, 0, 0]]}}, "measured": ["Measured at an unlisted temperature: a = 8.361 Å and c = 14.381 Å (Pan et al., Journal of Solid State Chemistry, 2014; COD 1562238). The relaxed volume is 0.5% smaller. In the measured cell, the relaxed fractional coordinates put every atom within 0.04 Å of its measured place."], "notes_on_the_results": {"notes": ["Relaxed Ba₃InS₄Cl: space group I4/mcm, 18 atoms in the primitive cell, 27.78 Å³ per atom, 4.59 g/cm³", "Neighbours: Ba1 has 8 S at 3.49 Å and 2 Cl at 3.61 Å. Ba2 has 6 S (2 at 3.00 and 4 at 3.32 Å) and 2 Cl at 3.16 Å. In has 4 S at 2.45 Å [InS₄ tetrahedron, angles 101 to 114°]. S has 1 In at 2.45 Å and 5 Ba (1 at 3.00, 2 at 3.32 and 2 at 3.49 Å). Cl has 6 Ba (4 at 3.16 and 2 at 3.61 Å). The shortest Ba–Ba distance is 3.60 Å.", "Formation energy: −1.932 eV per atom, from bcc Ba (space group Im-3m), tetragonal In (space group I4/mmm), orthorhombic S₈ (space group Fddd) and Cl₂ molecules.", "Magnetism: no moments survive from a start with parallel spins.", "Band gap (rev-vdW-DF2): 2.75 eV, indirect, from Γ to the zone-boundary point k = (0, 0, 1). The least direct gap is 2.87 eV, at the zone-boundary point k = (0, 0, 1). Here k is in the reciprocal axes of the conventional cell."]}, "run_times": {"this_calculation": ["VASP, rev-vdW-DF2 single point, 2 runs (18 atoms): 79 s (16 k-points, spin-polarised, light settings) and 79 s (36 k-points) on 32 vCPUs (AMD EPYC).", "The learned potential PET-OMat, finite-difference Hessian to precondition DFT's relaxation (18 atoms): 13 s on 4 vCPUs (AMD EPYC).", "VASP, rev-vdW-DF2 relaxation (18 atoms, 16 k-points, 4 steps): 2.8 min on 32 vCPUs (AMD EPYC).", "VASP, rev-vdW-DF2 single point with band energies (18 atoms, 16 k-points, bands at 56 k-points): 3.4 min on 32 vCPUs (AMD EPYC).", "Together these used 4.8 vCPU-hours."]}}